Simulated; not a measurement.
{"material": "amorphous Si₅₇Ca₂₄Ba₁₉ oxide", "nominal_atomic_percent": {"Ba": 7.39, "Ca": 9.34, "O": 61.09, "Si": 22.18}, "how_its_cells_were_made": "The learned potential PET-MAD-S 1.6 cooled 6 melts of about 99 atoms (starting temperature 3900 to 4300 K) at 85 to 95 K/ps, with its pressure corrected to DFT's, to 45% of their starting temperature, and then to 300 K in a few ps. VASP, in r²SCAN+rVV10 without spin, then relaxed each glass's atoms and volume at 0 K. Springs kept the hot anions from pairing. So fast a quench leaves more disorder than a real glass has, and the composition may really crystallise or unmix.", "cell": "Number 2 of 6. One cell's values scatter about the glass's.", "atoms_in_the_cell": {"Ba": 8, "Ca": 9, "O": 61, "Si": 22}, "structure": {"method": "A learned potential's quench, last relaxed in r²SCAN+rVV10 by our DFT code.", "cubic_cell_side_angstrom": 11.382, "positions_angstrom": {"Ba": [[2.89, 10.13, 8.11], [5.31, 1.14, 11.33], [9.89, 11.06, 0.01], [4.88, 4.33, 4.57], [7.86, 1.76, 3.14], [9.1, 3.84, 6.66], [9.88, 6.26, 2.83], [9.48, 6.76, 9.57]], "Ca": [[11.34, 9.85, 4.8], [8.28, 9.82, 6.31], [6.19, 9.32, 2.89], [6.44, 5.69, 1.34], [4.03, 8.51, 11.26], [6.31, 7.32, 8.13], [1.28, 4.91, 6.62], [1.79, 0.93, 1.7], [1.54, 2.26, 9.53]], "O": [[8.63, 7.77, 7.29], [0.75, 0.88, 4.48], [7.0, 2.86, 5.38], [5.31, 3.51, 2.06], [2.83, 5.32, 9.56], [1.89, 8.86, 3.32], [8.18, 4.26, 2.07], [10.83, 8.88, 10.42], [10.15, 4.03, 0.42], [5.57, 0.27, 2.52], [5.11, 6.69, 10.05], [10.4, 10.41, 7.0], [7.34, 2.62, 9.01], [5.95, 8.07, 1.05], [8.34, 7.08, 0.66], [2.07, 9.67, 5.71], [7.09, 8.55, 4.78], [7.45, 8.82, 10.26], [2.86, 1.12, 6.27], [1.28, 4.24, 11.32], [0.29, 1.79, 0.14], [7.41, 5.2, 8.43], [0.62, 0.44, 8.7], [10.51, 5.96, 6.71], [0.35, 10.52, 1.99], [4.18, 7.91, 7.45], [7.28, 0.07, 9.72], [0.63, 3.19, 2.27], [10.07, 8.07, 5.0], [3.3, 5.65, 6.14], [9.43, 0.98, 8.64], [7.94, 9.72, 1.37], [2.17, 8.65, 10.0], [6.61, 9.62, 7.93], [1.18, 8.14, 0.97], [2.47, 3.25, 7.63], [8.34, 2.0, 0.58], [7.63, 4.37, 10.92], [5.56, 0.67, 5.09], [9.61, 0.13, 4.57], [1.91, 3.18, 4.7], [4.16, 10.12, 4.04], [3.23, 2.46, 0.73], [4.09, 5.09, 0.45], [0.38, 4.44, 8.86], [0.66, 5.35, 3.95], [2.86, 10.24, 1.23], [10.03, 2.77, 4.41], [6.38, 6.33, 3.45], [5.0, 2.46, 6.94], [3.81, 7.76, 4.75], [10.8, 1.6, 6.58], [0.59, 6.58, 10.39], [5.11, 10.13, 10.16], [3.61, 1.24, 8.88], [3.26, 1.19, 3.7], [7.24, 0.87, 7.12], [2.89, 4.38, 2.65], [5.27, 4.07, 9.72], [8.32, 6.17, 5.23], [5.78, 6.51, 5.97]], "Si": [[0.19, 3.29, 0.69], [6.9, 6.96, 4.82], [2.16, 1.58, 4.9], [3.85, 3.77, 1.43], [7.47, 8.43, 0.52], [6.21, 1.73, 6.16], [10.75, 0.39, 7.73], [2.95, 9.1, 4.53], [0.85, 8.18, 10.73], [8.56, 3.58, 0.67], [1.25, 5.17, 9.97], [6.89, 4.13, 9.47], [7.83, 1.13, 8.63], [1.45, 4.12, 3.38], [9.5, 7.06, 6.12], [6.54, 9.97, 9.46], [4.14, 7.0, 6.17], [3.5, 2.07, 7.52], [4.31, 5.34, 10.22], [4.63, 0.27, 3.8], [1.57, 9.48, 1.83], [10.56, 1.37, 4.95]]}}, "density": {"method": "The volume that VASP's r²SCAN+rVV10 gave after the learned potential's quench.", "known_error": "It was 4% from the measured density (root mean square) in 45 oxide glasses and dense films.", "g_per_cm3": 3.44}, "thermal_conductivity": {"method": "Calculated by the harmonic theory of Allen and Feldman, in r²SCAN+rVV10 without spin, by our plane-wave PAW DFT code. That relaxed the cell's atoms again at its volume, to 0.003 eV/Å, and found its force constants by perturbation theory, at 500 eV and Γ. They were interpolated to 4×4×4 wavevectors, with the long-ranged forces of the Born charges. A mode's diffusivity sums its couplings to the others by the heat flux, and we gave that sum's delta function a Gaussian's standard deviation of 1.2 meV, which is four spacings of the lower half of the modes. The modes have Bose–Einstein statistics, and the structure is frozen at every temperature. Anharmonicity, the long free paths of sound waves, any electrons' heat and a film's interfaces are left out.", "known_error": "It usually reads low, and it failed its check on films. For about 55 bulk oxide glasses at room temperature, it gave a median 0.8 of the measured value, and 0.65 to 1.1 for eight in ten. About a quarter of those were measured as diffusivities, which we multiplied by our own heat capacities. For 19 oxide and nitride films the median was 0.8 too, but that range was 0.5 to 1.6, and it predicted the changes between one laboratory's films no better than assuming none. In–Zn and In–Ga–Zn oxides read 0.45 to 0.75, and no oxide of Hf or Zr could be checked. Other temperatures are nearly unchecked, and the cold values can be much lower still, as Si₃N₄'s was at 100 K.", "at_300_k_w_per_m_k": 0.649, "along_x_y_and_z_at_300_k_w_per_m_k": [0.73, 0.599, 0.617], "by_temperature_w_per_m_k": {"100 K": 0.373, "150 K": 0.485, "200 K": 0.559, "250 K": 0.611, "300 K": 0.649, "400 K": 0.7, "500 K": 0.732, "600 K": 0.753}}, "dielectric_response": {"method": "Perturbation theory in r²SCAN+rVV10 by our DFT code, on a shifted 2×2×2 mesh, with the ions' part from the harmonic modes at Γ. One soft mode can dominate that part in a cell.", "known_error": "These weren't themselves checked against measurements. In 356 oxide cells both constants were a median 2% above those of a method in VASP, whose static constant erred by about 25% against measured oxides. That one was 1.6 to 1.8 times too high for five of nine films with much La or Zr, and only 0.4 to 0.6 of the four highest measured constants, those of Nb₂O₅, SrTa₂O₆, LaLuO₃ and a bismuth borate.", "electronic_dielectric_constant": 2.69, "static_dielectric_constant": 9.72, "mean_born_charges_e": {"Ba": 2.62, "Ca": 2.35, "O": -1.79, "Si": 3.05}}, "run_times": ["r²SCAN+rVV10 relaxation, perturbation theory with a field and Allen–Feldman sums in our DFT code (100 atoms): 615 s on 16 vCPUs (AMD EPYC)."]}